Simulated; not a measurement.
{"formula": "URu2Si2", "space_group": "I4/mmm", "property": "relaxed structure and ground state", "method": {"name": "MS2", "program": "VASP 6.6.1", "in_general": "The crystal is relaxed with density functional theory in VASP, a plane-wave PAW code, using MS2, a meta-GGA functional, with spin. DFT starts from a learned potential's guess (PET-MAD or PET-OMat) where that lies near the starting structure, and from the starting structure too where the guess goes far. A few collinear magnetic orders are tried wherever a moment survives, and the relaxation keeps the starting symmetry unless such an order lowers it. All this is at 0 K, for perfectly ordered crystals, without zero-point energy, spin–orbit coupling, a Hubbard U or long-range dispersion forces. VASP gives the energies, forces and stresses, and our own optimiser moves the atoms and the cell, with the stress corrected for the finite cutoff. In our tests, runs on one structure settled in states up to 0.17 eV per atom apart, and volumes were up to 8% too small.", "caveats": ["The moments on uranium are the spins alone, without the orbital moment, which opposes the spin and is usually as large or larger. The real moments on uranium, and their order, may be quite different, and in many such metals they vanish.", "Spin–orbit coupling, which is left out, splits the 5f bands of uranium, and DFT can miss strong correlation in them, so the real states at the Fermi level may be quite different.", "In our tests on magnetic metals, MS2's runs in VASP on one structure settled in states up to 0.17 eV per atom apart."]}, "notes": ["The moments on uranium are the spins alone, without the orbital moment, which opposes the spin and is usually as large or larger. The real moments on uranium, and their order, may be quite different, and in many such metals they vanish.", "Uranium has no stable isotope, so this crystal is radioactive."], "structure": {"cell": {"a": 4.124, "c": 9.458}, "sites": [["U", "2a", 0, 0, 0], ["Ru", "4d", 0, 0.5, 0.25], ["Si", "4e", 0, 0, 0.3738]], "relaxed_in": "MS2", "starting_structure": "a measured one from the Crystallography Open Database", "before_relaxation": {"space_group": "I4/mmm", "cell": {"a": 4.13, "c": 9.6}, "sites": [["U", "2a", 0, 0, 0], ["Ru", "4d", 0, 0.5, 0.25], ["Si", "4e", 0, 0, 0.371]]}}, "values": {"volume_Å3_per_atom": 16.08, "density_g_per_cm3": 10.25, "formation_energy_eV_per_atom": -0.55, "band_gap_eV": 0.0, "magnetic_order": "antiferromagnetic", "net_spin_moment_μB_per_formula_unit": 0.0, "largest_atomic_spin_moment_μB": 1.9}, "measured": ["Measured at an unlisted temperature: a = 4.130 Å and c = 9.600 Å (Burlet et al., Journal of Magnetism and Magnetic Materials 108, 202, 1992; COD 1539916). The relaxed volume is 1.8% smaller. In the measured cell, the relaxed fractional coordinates put every atom within 0.03 Å of its measured place. One Si atom's nearest Si in the measured crystal lies at 2.48 Å, and in the relaxed one those two lie 2.39 Å apart. Either the calculation or the measurement may be at fault, since published coordinates are often much less sure than the cell."], "notes_on_the_results": {"notes": ["Relaxed URu₂Si₂: space group I4/mmm, 5 atoms in the primitive cell, 16.08 Å³ per atom, 10.25 g/cm³", "Neighbours: U has 8 Ru at 3.14 Å and 8 Si at 3.15 Å [2 more Si at 3.54 Å]. Ru has 4 Si at 2.37 Å, 4 Ru at 2.92 Å and 4 U at 3.14 Å. Si has 4 Ru at 2.37 Å, 1 Si at 2.39 Å and 4 U at 3.15 Å [1 more U at 3.54 Å].", "Formation energy: −0.550 eV per atom, from α-U (space group Cmcm), hcp Ru (space group P6_3/mmc) and Si (space group Fd-3m).", "Magnetism: antiferromagnetic, with no net moment. Spins are opposed in all of the U–U pairs at 4.12 Å and in half at 5.56 Å. The spins form alternating (110) layers, 2.9 Å apart. The moments within atomic spheres, whose radii are about 0.4 of each atom's shortest bond and so grow with it, are U ±1.90 μB.", "This is the lowest state found from six collinear starts. On the structure relaxed from parallel spins, rougher runs with fewer k-points give the states these energies in meV per U, by the share of U–U pairs that are opposed: this order (all at 4.12 Å and half at 5.56 Å), −0.9; parallel, 0; none at 4.12 Å and half at 5.56 Å, +25; none at 4.12 Å and all at 5.56 Å, +107. With each relaxed and with the full k-points, this state lies 6.6 meV per U below parallel spins. The list leaves out the state without moments, which lies at +273.", "Band gap (MS2): none, so it is a metal. The density of states at the Fermi level, averaged over about 0.1 eV, is 0.74 per eV per atom. Spin–orbit coupling, which is left out, splits the 5f bands of uranium, and DFT can miss strong correlation in them, so the real states at the Fermi level may be quite different."]}, "run_times": {"this_calculation": ["VASP, MS2 single point, 8 runs: from 81 s (5 atoms, 75 k-points, spin-polarised, light settings) to 21 min (20 atoms, 72 k-points, spin-polarised, light settings) on 4 vCPUs, summing to 73 min.", "VASP, MS2 single point, 2 runs (10 atoms, spin-polarised): 11 min (144 k-points, light settings) and 47 min (300 k-points) on 16 vCPUs.", "The learned potential PET-OMat, finite-difference Hessian to precondition DFT's relaxation, 3 runs: from 8 s to 11 s (both of those: 10 atoms) on 4 vCPUs, summing to 29 s.", "VASP, MS2 relaxation, 3 runs (spin-polarised, 3 steps): from 2.9 min (5 atoms, 245 k-points) to 54 min (10 atoms, 300 k-points) on 16 vCPUs, summing to 80 min.", "VASP, MS2 single point with band energies (10 atoms, 300 k-points, bands at 136 k-points, spin-polarised): 29 min on 16 vCPUs (Intel Xeon).", "Together these used 49 vCPU-hours."]}}